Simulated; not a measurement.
{"formula": "HfNi9Sn2", "space_group": "P4/mmm", "property": "orbital make-up of the electronic states", "method": {"name": "r²SCAN, with Löwdin's projections of the states", "program": "our DFT code", "known_error": "In our tests on 61 crystals, our DFT code and VASP agreed within 0.05 eV on a centre and 1 point on a share nine times in ten, but another choice of orbitals often changes a share by 10 to 60% of itself, and typically moves a centre by 0.1 eV, or by 0.3 for an early metal's d and 0.7 for a metal's p."}, "notes": ["Our DFT code projects the states on free atoms' orbitals, made orthogonal by Löwdin's method, and our own script averages over energy, so counts and shares are approximate.", "A shell's centre is the mean energy of the middle 80% of its filled states, over all its element's atoms, and its marks are the means around their 10% and 90% points. Its count includes its share of the bonds, so a formally empty shell has one too.", "Energies are from the Fermi level, and states are counted down to −12 eV, or −17 for Hf 5d, Sn 5s and Sn 5p. A shell may have gaps between its marks, so its centre is a mean and needn't be a level. Weight in a distant band can pull a mark far out, and the centre too.", "Densities of states are of both spins, and are converged to about 5%, except beside narrow peaks and in dips. Those at the Fermi level are averaged over about 0.1 eV, so beside a steep edge they take in its tail.", "The rest of the states lies in shells that aren't named, such as most elements' outer s, or in no orbital, as between the atoms. Most metals' empty p shells aren't projected on, so their neighbours' counts and shares take in part of that weight.", "These states are calculated without spin–orbit coupling, which would split Hf 5d and Sn 5p."], "values": {"filled_shells": {"Hf 5d": {"electrons_per_atom": 3.3, "centre_eV": -3.08, "lower_mark_eV": -4.9, "upper_mark_eV": -1.2}, "Ni 3d": {"electrons_per_atom": 8.9, "centre_eV": -1.8, "lower_mark_eV": -3.5, "upper_mark_eV": -0.6}, "Sn 5s": {"electrons_per_atom": 1.5, "centre_eV": -8.57, "lower_mark_eV": -10.7, "upper_mark_eV": -3.0}, "Sn 5p": {"electrons_per_atom": 3.0, "centre_eV": -4.57, "lower_mark_eV": -7.1, "upper_mark_eV": -2.0}}, "states_at_the_fermi_level_per_eV_per_atom": 0.34, "mean_states_per_eV_per_atom_in_ranges_from_the_fermi_level": {"−1.5 to 0 eV": 2.13, "−0.3 to 0 eV": 1.06, "0 to 0.3 eV": 0.19, "0 to 1.5 eV": 0.42}, "shares_at_the_fermi_level_percent": {"Ni 3d": 83, "Sn 5p": 7, "Hf 5d": 2, "Sn 5s": 1, "the rest": 7}, "states_at_the_fermi_level_per_eV_per_atom_of_its_element": {"Hf 5d": 0.073, "Ni 3d": 0.38, "Sn 5s": 0.026, "Sn 5p": 0.15}}, "structure": {"cell": {"a": 3.698, "c": 11.017}, "sites": [["Hf", "1a", 0, 0, 0], ["Ni", "1c", 0.5, 0.5, 0], ["Ni", "2e", 0, 0.5, 0.5], ["Ni", "2h", 0.5, 0.5, 0.3347], ["Ni", "4i", 0, 0.5, 0.1664], ["Sn", "2g", 0, 0, 0.3331]], "relaxed_in": "r²SCAN", "starting_structure": "a calculated one from the Alexandria database"}, "ground_state": {"method": "r²SCAN", "program": "our DFT code", "energy_above_hull_meV_per_atom": 5, "magnetic_order": "none"}, "notes_on_the_results": {"notes": ["Within 1.5 eV of the Fermi level the density of states, per eV and atom and averaged over about 0.1 eV, is highest (3.72) at −1.15 eV. It stays above half of that from −2.28 to −0.68 eV, which reaches beyond those 1.5 eV. Within 1.5 eV of the Fermi level it is lowest (0.18) at +0.20 eV."]}, "run_times": {"this_property": ["Our DFT code, r²SCAN single point with density of states (12 atoms, 400 k-points, 1,944-point k-mesh for the density of states): 28 s on 16 vCPUs (AMD EPYC)."]}}